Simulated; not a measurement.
{"material": "amorphous SiO₂/largely crystalline HfO₂ with an oxide layer of 75% Ga and 25% Nb", "family": "dipole layers between amorphous silica and largely crystalline hafnia", "design": {"dopant": "Nb", "codopant": "Ga", "share": 75}, "added_cations_1e14_per_cm2": {"Ga": 5.44, "Nb": 1.81}, "method": "Learned potentials made this structure. NEP89 quenched the two films, and PET-MAD relaxed them, and then, with every mass set to 25 u, melted the middle of the stack at 5000 K, held it at 3200 K for 4.5 ps, cooled it to 1400 K in 9 ps and then to 100 K, and relaxed it. r²SCAN at 500 eV (PAW, Γ point, dipole correction) then relaxed it for up to 12 steps, towards 0.12 eV/Å. Atoms tagged 0 stayed where the potentials put them, and those tagged 2 moved as one body. The undoped stacks' and crystalline oxides' values were calculated beforehand in the DFT code, with the same PAW files. A threshold shift is the vacuum step of a blank, which is the same stack with a layer of HfO₂, less this stack's.", "check_against_measurements": "This method missed its check: for six elements, differences between mean shifts were 0.32 V off, where 0.25 was allowed and predicting no change gives 0.44. That supports a large change's direction, and not its size. The other quantities are unchecked. No measured shift was compared for Ga. No measured shift was compared for Nb.", "limits": "There is no silicon channel, gate metal or fixed charge, and the layer was put at the interface by hand. The potentials have no explicit long-range electrostatics. PET-MAD's energies favour large dipoles more than r²SCAN's do, so it probably exaggerates differences between layers. The slab's free faces can set its gap. The melt's height is fixed by an assumed volume for each oxide, which the added thickness mostly repeats.", "note": "This is one small glass. Its step scatters from glass to glass by 0.6 to 1.2 V, depending on the layer, so only the mean of many is a prediction. A state's shares are as the DFT code divides it among the atoms, and another division would give other shares.", "zero_of_the_shifts": "The blank only adds HfO₂ to HfO₂, which should shift nothing, yet its vacuum step lies 0.26 ± 0.05 V from that of the stack with no layer, for an unknown cause. So the zero of these shifts is unsure by about that much, and those from the blank were mostly more negative than the measured ones.", "threshold_shift_of_all_cells_V": {"mean": 0.107, "standard_error": 0.062, "cells": 126, "mean_from_the_stack_with_no_layer": 0.369}, "r2SCAN": {"vacuum_step_hafnia_less_silica_eV": -1.68, "slab_gap_eV": 3.158, "highest_filled_state_shares": {"Si": 0.0, "O": 0.95, "Hf": 0.04, "Nb": 0.0, "Ga": 0.0}, "lowest_empty_state_shares": {"Si": 0.01, "O": 0.38, "Hf": 0.08, "Nb": 0.47, "Ga": 0.07}, "threshold_shift_V": -0.173, "largest_force_left_eV_per_angstrom": 0.095, "dopants": {"Ga": {"effective_coordination_number": 3.86, "oxygen_bond_angstrom": 1.858, "share_of_its_oxygens_on_Si": 0.48, "share_of_its_oxygens_on_Hf": 0.52}, "Nb": {"effective_coordination_number": 4.66, "oxygen_bond_angstrom": 1.91, "share_of_its_oxygens_on_Si": 0.18, "share_of_its_oxygens_on_Hf": 0.82}}, "Si_O_Si_bridges": 41, "oxygens_on_one_Si": 14, "O_O_bonds": 0}, "structure_from_the_learned_potentials": {"cell_angstrom": [10.5, 10.5, 29.0], "elements": "Si Si Si O O O O O Si O O O O O O O O O Si O Si O O O Si O O O O O Si O Si O O Si Si O Si Si Si O O O Si O O O Si O O Si O Si Si O O O O O O O O Si O O O Si Si O Si Si Hf O O Hf Hf O Hf O O O O O O Hf O Hf O Hf Hf O O Hf Hf O O O O Hf O O Hf O O O O Hf Hf Hf O Hf O O O O O Hf O O O O O Hf O Hf Hf O Hf O O O Hf O Hf O O O O O Hf O O O O O Nb Ga O O Ga O Ga O O O O Nb Ga Ga O O O Ga O O", "tags": "1010001100100101101101001010101101011000111101100110110100011001010110001221222122211212222212121222111211211122111121211121212211112222212111211111111111111111111111", "positions_angstrom": [[3.314, 8.292, 13.325], [5.356, 6.507, 5.995], [5.586, 1.497, 9.306], [4.18, 5.397, 5.834], [1.628, 4.806, 5.762], [1.114, 8.47, 7.929], [4.69, 2.119, 10.523], [4.831, 3.844, 12.359], [8.049, 5.33, 6.207], [6.78, 2.412, 8.66], [5.859, 1.23, 12.758], [6.089, 2.103, 6.143], [2.906, 4.525, 8.058], [6.247, 4.536, 19.584], [0.042, 10.028, 6.13], [6.979, 3.923, 10.941], [6.011, 6.232, 11.874], [6.75, 5.894, 5.402], [3.261, 5.496, 9.301], [4.212, 8.204, 11.999], [1.043, 8.726, 6.337], [5.588, 7.945, 9.867], [2.514, 9.02, 5.778], [9.442, 9.755, 8.463], [0.036, 1.791, 9.656], [4.476, 9.098, 7.681], [1.832, 7.791, 12.936], [7.927, 3.803, 6.715], [9.954, 9.009, 12.537], [8.487, 1.21, 6.912], [8.587, 3.842, 10.733], [1.288, 2.554, 10.312], [0.017, 8.71, 9.087], [3.212, 1.828, 12.715], [3.513, 2.834, 6.121], [4.72, 2.213, 12.144], [9.997, 0.068, 12.143], [0.571, 7.324, 5.676], [4.574, 1.642, 6.494], [4.758, 7.742, 8.515], [9.756, 5.854, 16.329], [10.189, 0.459, 10.586], [6.36, 0.24, 9.959], [5.59, 4.965, 16.023], [0.358, 5.767, 6.116], [9.14, 2.598, 9.836], [0.875, 8.529, 10.516], [5.62, 6.753, 7.578], [9.351, 6.058, 8.641], [2.222, 5.321, 10.537], [9.014, 5.093, 9.846], [4.083, 9.208, 6.1], [4.725, 5.057, 9.928], [2.291, 0.728, 13.496], [9.804, 0.37, 7.334], [9.529, 7.467, 9.346], [4.896, 7.964, 5.376], [0.142, 5.61, 7.736], [4.504, 1.344, 8.099], [6.78, 8.782, 12.101], [4.08, 7.473, 14.498], [0.369, 1.413, 8.039], [4.37, 0.25, 5.677], [5.635, 4.782, 11.247], [9.456, 5.36, 5.38], [10.303, 6.434, 12.201], [3.315, 7.041, 8.682], [0.504, 7.865, 11.992], [5.689, 7.788, 11.471], [8.207, 6.273, 7.527], [3.06, 4.377, 6.435], [7.349, 2.369, 7.124], [7.98, 8.818, 19.651], [9.9, 5.335, 23.568], [6.404, 8.142, 23.623], [8.22, 1.81, 19.209], [1.154, 9.293, 23.192], [9.902, 0.085, 23.569], [8.151, 4.042, 23.197], [1.593, 7.981, 18.606], [1.152, 7.823, 21.802], [1.15, 5.298, 21.61], [2.901, 5.335, 23.564], [1.288, 2.984, 16.834], [2.064, 4.219, 19.302], [2.902, 1.459, 22.094], [9.452, 7.173, 15.494], [8.154, 9.292, 23.197], [6.399, 2.892, 23.624], [6.401, 1.456, 22.099], [1.152, 4.043, 23.192], [8.15, 2.571, 21.81], [7.026, 6.984, 19.881], [2.903, 6.709, 22.094], [8.062, 5.268, 19.399], [4.66, 0.048, 21.611], [9.916, 9.083, 19.756], [2.903, 8.145, 23.619], [4.657, 5.299, 21.612], [4.652, 4.043, 23.194], [9.783, 6.43, 19.959], [3.104, 9.873, 13.732], [1.207, 9.874, 19.574], [8.153, 7.822, 21.808], [0.495, 5.807, 17.336], [6.368, 1.517, 20.036], [8.151, 5.296, 21.614], [1.098, 6.081, 19.227], [2.224, 3.557, 15.182], [6.218, 9.49, 17.288], [4.655, 7.823, 21.806], [9.9, 1.456, 22.096], [5.906, 9.45, 19.242], [9.498, 1.745, 15.031], [1.397, 4.048, 13.231], [4.029, 5.964, 17.973], [8.151, 0.046, 21.614], [5.381, 2.727, 16.724], [6.401, 5.333, 23.571], [9.624, 2.027, 17.48], [9.859, 4.671, 15.099], [1.193, 0.632, 17.971], [1.15, 0.048, 21.61], [8.544, 3.224, 16.239], [9.905, 8.144, 23.62], [4.567, 0.72, 19.398], [4.656, 9.293, 23.194], [1.15, 2.572, 21.802], [0.865, 2.657, 18.942], [6.992, 2.349, 15.252], [3.056, 6.532, 20.05], [10.116, 1.306, 19.997], [6.403, 6.706, 22.098], [4.653, 2.573, 21.804], [9.901, 6.708, 22.095], [6.402, 0.083, 23.572], [2.903, 0.085, 23.562], [7.245, 2.908, 17.737], [2.9, 2.895, 23.618], [4.397, 2.918, 18.469], [4.272, 4.678, 19.52], [3.326, 9.563, 19.353], [9.902, 2.894, 23.621], [9.537, 3.716, 19.377], [8.474, 0.6, 12.646], [5.178, 0.738, 17.322], [0.397, 1.014, 16.262], [6.81, 0.031, 11.684], [3.984, 2.85, 15.361], [9.307, 3.794, 12.18], [8.857, 8.734, 16.144], [1.851, 1.354, 14.954], [3.523, 7.856, 18.666], [10.342, 9.803, 16.036], [2.779, 5.405, 15.62], [2.671, 1.431, 19.97], [7.487, 9.881, 15.472], [4.352, 6.286, 16.056], [1.706, 3.863, 11.428], [7.856, 0.898, 14.441], [8.5, 5.172, 17.17], [7.966, 0.065, 18.378], [4.688, 8.133, 17.068], [10.198, 4.972, 13.237], [7.852, 8.197, 17.616], [0.833, 0.669, 12.824]]}, "structure_after_r2SCAN": {"cell_angstrom": [10.5, 10.5, 29.0], "elements": "Si Si Si O O O O O Si O O O O O O O O O Si O Si O O O Si O O O O O Si O Si O O Si Si O Si Si Si O O O Si O O O Si O O Si O Si Si O O O O O O O O Si O O O Si Si O Si Si Hf O O Hf Hf O Hf O O O O O O Hf O Hf O Hf Hf O O Hf Hf O O O O Hf O O Hf O O O O Hf Hf Hf O Hf O O O O O Hf O O O O O Hf O Hf Hf O Hf O O O Hf O Hf O O O O O Hf O O O O O Nb Ga O O Ga O Ga O O O O Nb Ga Ga O O O Ga O O", "tags": "1010001100100101101101001010101101011000111101100110110100011001010110001221222122211212222212121222111211211122111121211121212211112222212111211111111111111111111111", "positions_angstrom": [[3.274, 8.763, 13.122], [5.356, 6.507, 5.995], [5.561, 1.55, 9.299], [4.18, 5.397, 5.834], [1.628, 4.806, 5.762], [1.114, 8.47, 7.929], [4.692, 2.29, 10.467], [4.824, 4.068, 12.302], [8.049, 5.33, 6.207], [6.78, 2.412, 8.66], [5.787, 1.474, 12.762], [6.089, 2.103, 6.143], [2.906, 4.525, 8.058], [6.202, 5.38, 19.257], [0.042, 10.028, 6.13], [6.96, 4.072, 10.92], [5.891, 6.427, 11.879], [6.75, 5.894, 5.402], [3.295, 5.503, 9.28], [4.128, 8.544, 11.777], [1.043, 8.726, 6.337], [5.641, 8.007, 9.819], [2.514, 9.02, 5.778], [9.442, 9.755, 8.463], [0.022, 1.879, 9.607], [4.476, 9.098, 7.681], [1.814, 8.114, 12.926], [7.927, 3.803, 6.715], [9.961, 9.324, 12.556], [8.487, 1.21, 6.912], [8.561, 3.908, 10.731], [1.267, 2.655, 10.22], [0.017, 8.71, 9.087], [3.055, 2.257, 12.447], [3.513, 2.834, 6.121], [4.695, 2.468, 12.066], [9.912, 0.353, 12.086], [0.571, 7.324, 5.676], [4.574, 1.642, 6.494], [4.758, 7.742, 8.515], [9.698, 6.604, 16.013], [10.179, 0.56, 10.524], [6.252, 0.293, 10.014], [5.601, 5.625, 15.738], [0.358, 5.767, 6.116], [9.11, 2.665, 9.841], [0.857, 8.714, 10.501], [5.62, 6.753, 7.578], [9.351, 6.058, 8.641], [2.336, 5.304, 10.559], [9.043, 5.14, 9.869], [4.083, 9.208, 6.1], [4.807, 5.154, 9.83], [2.144, 1.196, 13.355], [9.804, 0.37, 7.334], [9.557, 7.463, 9.349], [4.896, 7.964, 5.376], [0.142, 5.61, 7.736], [4.504, 1.344, 8.099], [6.706, 8.93, 12.143], [4.181, 8.155, 14.305], [0.369, 1.413, 8.039], [4.37, 0.25, 5.677], [5.644, 4.977, 11.199], [9.456, 5.36, 5.38], [10.25, 6.751, 12.108], [3.315, 7.041, 8.682], [0.476, 8.158, 11.995], [5.624, 7.98, 11.427], [8.207, 6.273, 7.527], [3.06, 4.377, 6.435], [7.349, 2.369, 7.124], [7.913, 9.68, 19.324], [9.836, 6.302, 23.217], [6.34, 9.109, 23.273], [8.163, 2.657, 18.883], [1.09, 10.26, 22.842], [9.838, 1.052, 23.218], [8.087, 5.009, 22.846], [1.497, 8.855, 18.257], [1.088, 8.79, 21.451], [1.087, 6.266, 21.259], [2.837, 6.302, 23.213], [1.321, 3.7, 16.58], [2.002, 5.107, 18.991], [2.838, 2.426, 21.743], [9.358, 7.907, 15.17], [8.09, 10.259, 22.846], [6.335, 3.859, 23.274], [6.337, 2.423, 21.748], [1.088, 5.01, 22.841], [8.086, 3.538, 21.46], [6.919, 7.866, 19.58], [2.839, 7.676, 21.743], [8.007, 6.144, 19.063], [4.597, 1.015, 21.26], [9.838, 9.959, 19.506], [2.839, 9.112, 23.268], [4.594, 6.266, 21.261], [4.589, 5.01, 22.843], [9.707, 7.348, 19.593], [3.001, 10.357, 13.429], [1.115, 10.728, 19.295], [8.089, 8.789, 21.457], [0.454, 6.603, 17.002], [6.299, 2.412, 19.694], [8.087, 6.263, 21.263], [1.028, 6.956, 18.889], [2.264, 4.183, 14.948], [6.107, 10.277, 16.974], [4.591, 8.79, 21.455], [9.836, 2.424, 21.746], [5.849, 10.332, 18.924], [9.367, 2.428, 14.766], [1.346, 4.336, 13.092], [3.988, 6.666, 17.66], [8.088, 1.014, 21.263], [5.344, 3.512, 16.419], [6.338, 6.3, 23.22], [9.601, 2.912, 17.17], [9.817, 5.344, 14.869], [1.076, 1.41, 17.689], [1.087, 1.015, 21.259], [8.459, 4.0, 15.905], [9.841, 9.111, 23.269], [4.506, 1.595, 19.059], [4.592, 10.26, 22.844], [1.086, 3.539, 21.452], [0.84, 3.515, 18.631], [6.902, 3.117, 14.918], [3.008, 7.45, 19.687], [10.061, 2.194, 19.669], [6.34, 7.673, 21.747], [4.589, 3.54, 21.454], [9.838, 7.675, 21.745], [6.339, 1.05, 23.222], [2.84, 1.052, 23.212], [7.184, 3.704, 17.407], [2.836, 3.862, 23.267], [4.352, 3.732, 18.155], [4.228, 5.478, 19.238], [3.234, 10.452, 19.076], [9.839, 3.861, 23.27], [9.456, 4.6, 19.077], [8.383, 0.9, 12.505], [5.102, 1.528, 17.001], [0.268, 1.739, 16.0], [6.738, 0.168, 11.725], [4.005, 3.441, 14.991], [9.211, 3.941, 12.207], [8.743, 9.454, 15.826], [1.853, 1.909, 14.795], [3.425, 8.769, 18.35], [10.229, 10.529, 15.779], [2.824, 6.049, 15.274], [2.591, 2.372, 19.62], [7.358, 10.601, 15.193], [4.352, 6.94, 15.817], [1.907, 3.794, 11.414], [7.687, 1.621, 14.161], [8.436, 5.964, 16.86], [7.932, 0.912, 18.048], [4.583, 8.912, 16.83], [10.181, 5.235, 13.01], [7.758, 8.99, 17.329], [0.646, 1.137, 12.786]]}, "run_times": ["melt and quench of 2 cells with the learned potential PET-MAD, 64 runs (166 atoms): 2,062 to 4,913 s each on 4 vCPUs (AMD EPYC, Intel Xeon).", "r²SCAN relaxation, 128 runs (166 atoms): 105 to 1,262 s each on 16 vCPUs (AMD EPYC, Intel Xeon).", "HSE06 single point, 4 runs (166 atoms): 441 to 734 s each on 16 vCPUs (AMD EPYC)."]}